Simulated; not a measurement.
{"formula": "Ba(OH)2·H2O", "space_group": "Pmc2_1", "property": "phonon spectrum", "method": {"name": "harmonic phonons by finite displacements in r²SCAN+rVV10", "program": "The DFT code for the forces and phonopy 4.13 for the interpolation, with our own scripts for the force constants and sums", "known_error": "In our tests of r²SCAN on insulators without moments, the highest optical frequency at Γ, without any longitudinal shift, was typically 1.3% from the measured one (91 crystals) and the entropy at 298 K 1.2% (62), with nine in ten within about 6 and 4%, but one soft polar mode was 30% too low."}, "notes": ["The force constants are from frozen waves at 9 distinct wavevectors, on a superlattice that is at least 14 Å across.", "The LO–TO splitting is from Born charges and ε∞ found by perturbation theory with r²SCAN.", "The optical frequencies at Γ are without the shift of the longitudinal modes.", "The sums over the modes are given whether or not the crystal survives to each temperature, and leave out anharmonicity and thermal expansion.", "An instability between the calculated wavevectors could be missed, as could a weak one to a uniform strain.", "The Debye temperature is that of a Debye spectrum with the same mean frequency, and can lie far from the usual one, which rests on the sound waves.", "The dispersion's lines are in the reciprocal axes of the conventional cell, and run from Γ up to the wave that doubles the primitive cell. A point with * is interpolated, which is least sure for the lowest branches, and can make a real mode imaginary. At ζ = 0 the longitudinal modes have their shift for that direction.", "Wavevectors q are in the reciprocal axes of the conventional cell.", "The remaining notes are on the crystal's structure and ground state.", "The gap in r²SCAN+rVV10 is typically 20 to 30% too narrow, by our tests."], "structure": {"cell": {"a": 3.914, "b": 6.259, "c": 6.77}, "sites": [["Ba", "2a", 0, 0.1503, 0], ["O", "2a", 0, 0.2925, 0.3934], ["O", "2b", 0.5, 0.0613, 0.7176], ["O", "2b", 0.5, 0.4717, 0.0336], ["H", "2b", 0.5, 0.1916, 0.6407], ["H", "2b", 0.5, 0.4843, 0.1759], ["H", "4c", 0.2004, 0.3732, 0.448]], "relaxed_in": "r²SCAN+rVV10", "starting_structure": "a calculated one from the Materials Project"}, "values": {"has_imaginary_modes": false, "highest_frequency_cm-1": 3762, "optical_frequencies_at_gamma_cm-1": [72, 82, 110, 129, 140, 143, 152, 168, 180, 195, 200, 211, 218, 218, 229, 257, 276, 283, 305, 360, 378, 478, 530, 531, 541, 603, 615, 718, 765, 804, 819, 989, 1057, 1063, 1067, 1736, 1736, 2852, 2852, 3023, 3047, 3718, 3720, 3754, 3761], "highest_longitudinal_frequency_at_gamma_cm-1": 3762, "frequencies_at_zone_boundary_cm-1": {"q = (0, 1/2, 0)": [37, 54, 66, 72, 80, 107, 130, 131, 143, 150, 167, 172, 209, 212, 214, 217, 230, 252, 257, 281, 284, 319, 367, 371, 478, 505, 529, 573, 607, 614, 738, 770, 806, 814, 990, 1056, 1070, 1079, 1736, 1743, 2852, 2852, 3029, 3091, 3720, 3724, 3754, 3762], "q = (0, 1/2, 1/2)": [41, 41, 64, 64, 98, 98, 135, 135, 138, 138, 180, 180, 202, 202, 214, 214, 243, 243, 283, 283, 286, 286, 372, 372, 502, 502, 539, 539, 608, 608, 756, 756, 812, 812, 1024, 1024, 1069, 1069, 1740, 1740, 2852, 2852, 3054, 3054, 3721, 3721, 3758, 3758], "q = (0, 0, 1/2)": [44, 44, 52, 52, 92, 92, 129, 129, 144, 144, 182, 182, 200, 200, 215, 215, 239, 239, 280, 280, 300, 300, 371, 371, 502, 502, 546, 546, 609, 609, 742, 742, 812, 812, 1024, 1024, 1069, 1069, 1738, 1738, 2852, 2852, 3045, 3045, 3719, 3719, 3759, 3759], "q = (1/2, 0, 0)": [66, 69, 77, 86, 107, 115, 128, 150, 166, 169, 174, 177, 189, 202, 211, 216, 225, 242, 244, 292, 298, 329, 360, 362, 502, 519, 540, 564, 657, 673, 710, 712, 889, 921, 1009, 1038, 1049, 1110, 1675, 1677, 2955, 2977, 2983, 3023, 3718, 3719, 3754, 3760], "q = (1/2, 1/2, 0)": [69, 72, 93, 93, 104, 113, 122, 147, 155, 169, 170, 177, 180, 196, 212, 218, 231, 239, 251, 288, 296, 322, 358, 366, 475, 527, 540, 563, 647, 676, 708, 732, 892, 919, 1012, 1039, 1051, 1111, 1675, 1677, 2959, 2966, 2983, 3019, 3718, 3719, 3754, 3760], "q = (1/2, 0, 1/2)": [72, 72, 92, 92, 103, 103, 136, 136, 162, 162, 184, 184, 187, 187, 214, 214, 237, 237, 267, 267, 313, 313, 363, 363, 511, 511, 551, 551, 662, 662, 710, 710, 906, 906, 1030, 1030, 1075, 1075, 1676, 1676, 2965, 2965, 3001, 3001, 3719, 3719, 3757, 3757], "q = (1/2, 1/2, 1/2)": [75, 75, 89, 89, 108, 108, 125, 125, 156, 156, 178, 178, 187, 187, 224, 224, 237, 237, 266, 266, 309, 309, 362, 362, 501, 501, 551, 551, 659, 659, 718, 718, 907, 907, 1032, 1032, 1076, 1076, 1676, 1676, 2962, 2962, 2999, 2999, 3719, 3719, 3757, 3757]}, "dispersion_cm-1": {"(ζ, 0, 0)": {"ζ = 0": [0, 0, 0, 72, 82, 110, 129, 143, 152, 157, 168, 180, 195, 201, 218, 218, 229, 240, 257, 276, 305, 355, 360, 378, 478, 530, 539, 541, 603, 656, 717, 765, 812, 819, 991, 1057, 1063, 1067, 1736, 1736, 2852, 2957, 3023, 3047, 3718, 3720, 3754, 3761], "ζ = 1/4*": [47, 55, 82, 85, 101, 106, 116, 151, 153, 158, 173, 181, 185, 196, 213, 221, 229, 239, 262, 276, 323, 335, 353, 360, 507, 515, 534, 552, 634, 666, 714, 728, 854, 876, 1011, 1025, 1063, 1094, 1707, 1707, 2894, 2966, 3025, 3025, 3718, 3718, 3754, 3760], "ζ = 1/2": [66, 69, 77, 86, 107, 115, 128, 150, 166, 169, 174, 177, 189, 202, 211, 216, 225, 242, 244, 292, 298, 329, 360, 362, 502, 519, 540, 564, 657, 673, 710, 712, 889, 921, 1009, 1038, 1049, 1110, 1675, 1677, 2955, 2977, 2983, 3023, 3718, 3719, 3754, 3760]}, "(0, ζ, 0)": {"ζ = 0": [0, 0, 0, 72, 82, 114, 129, 140, 143, 152, 168, 183, 201, 211, 218, 218, 229, 255, 271, 276, 283, 317, 360, 378, 478, 530, 531, 576, 603, 615, 718, 765, 804, 819, 989, 1057, 1067, 1081, 1736, 1744, 2852, 2852, 3023, 3094, 3720, 3724, 3754, 3762], "ζ = 1/4*": [25, 32, 48, 72, 82, 112, 127, 135, 148, 149, 168, 176, 204, 211, 217, 218, 231, 254, 262, 279, 284, 319, 363, 375, 478, 517, 530, 575, 604, 615, 728, 768, 804, 817, 989, 1057, 1068, 1080, 1736, 1743, 2851, 2853, 3026, 3092, 3721, 3723, 3754, 3762], "ζ = 1/2": [37, 54, 66, 72, 80, 107, 130, 131, 143, 150, 167, 172, 209, 212, 214, 217, 230, 252, 257, 281, 284, 319, 367, 371, 478, 505, 529, 573, 607, 614, 738, 770, 806, 814, 990, 1056, 1070, 1079, 1736, 1743, 2852, 2852, 3029, 3091, 3720, 3724, 3754, 3762]}, "(0, 0, ζ)": {"ζ = 0": [0, 0, 0, 72, 84, 110, 129, 140, 152, 155, 175, 180, 195, 201, 211, 218, 226, 257, 276, 283, 287, 305, 361, 378, 478, 531, 541, 554, 603, 615, 717, 766, 804, 819, 989, 1057, 1063, 1081, 1736, 1740, 2852, 2852, 3045, 3047, 3718, 3720, 3756, 3761], "ζ = 1/4*": [24, 28, 38, 67, 81, 106, 128, 141, 142, 149, 180, 180, 196, 204, 213, 217, 227, 252, 278, 282, 292, 304, 364, 376, 484, 522, 542, 551, 605, 614, 725, 759, 806, 817, 999, 1048, 1064, 1077, 1737, 1740, 2852, 2852, 3045, 3046, 3719, 3720, 3757, 3760], "ζ = 1/2": [44, 44, 52, 52, 92, 92, 129, 129, 144, 144, 182, 182, 200, 200, 215, 215, 239, 239, 280, 280, 300, 300, 371, 371, 502, 502, 546, 546, 609, 609, 742, 742, 812, 812, 1024, 1024, 1069, 1069, 1738, 1738, 2852, 2852, 3045, 3045, 3719, 3719, 3759, 3759]}}, "density_of_states": {"bin_width_cm-1": 200, "percent_of_modes": [28, 22, 8, 8, 4, 8, 0, 0, 4, 0, 0, 0, 0, 0, 5, 4, 0, 0, 8]}, "mean_frequency_cm-1": 950, "mean_frequency_by_element_cm-1": {"Ba": 101, "O": 331, "H": 1626}, "debye_temperature_of_the_mean_frequency_K": 1822, "widest_gap_cm-1": 1107, "branch_groups": [{"branches": 24, "range_cm-1": [0, 379], "kinetic_energy_percent": {"O": 70, "Ba": 25}}, {"branches": 4, "range_cm-1": [475, 576], "kinetic_energy_percent": {"H": 92}}, {"branches": 2, "range_cm-1": [603, 676], "kinetic_energy_percent": {"H": 94}}, {"branches": 2, "range_cm-1": [707, 770], "kinetic_energy_percent": {"H": 97}}, {"branches": 2, "range_cm-1": [804, 921], "kinetic_energy_percent": {"H": 98}}, {"branches": 4, "range_cm-1": [989, 1111], "kinetic_energy_percent": {"H": 97}}, {"branches": 2, "range_cm-1": [1675, 1744], "kinetic_energy_percent": {"H": 94}}, {"branches": 2, "range_cm-1": [2851, 2977], "kinetic_energy_percent": {"H": 93}}, {"branches": 2, "range_cm-1": [2983, 3094], "kinetic_energy_percent": {"H": 94}}, {"branches": 2, "range_cm-1": [3718, 3724], "kinetic_energy_percent": {"H": 94}}, {"branches": 2, "range_cm-1": [3754, 3762], "kinetic_energy_percent": {"H": 94}}], "zero_point_energy_meV_per_atom": 176.6, "vibrational_free_energy_meV_per_atom": {"50 K": 176, "100 K": 175, "200 K": 166, "298 K": 151, "600 K": 79, "1000 K": -60}, "vibrational_entropy_J_per_K_mol_atoms": {"50 K": 1.7, "100 K": 5.2, "200 K": 11.7, "298 K": 16.9, "600 K": 28.3, "1000 K": 38.1}, "isochoric_heat_capacity_J_per_K_mol_atoms": {"50 K": 3.1, "100 K": 7.2, "200 K": 11.7, "298 K": 14.3, "600 K": 18.1, "1000 K": 20.4}, "isochoric_specific_heat_at_298_K_J_per_g_K": 0.603, "mean_on_site_force_constant_N_per_m": {"Ba": 111, "O": 371, "H": 247}, "rms_displacement_along_one_axis_at_298_K_Å": {"Ba": 0.106, "O": 0.137, "H": 0.183}, "rms_displacement_along_one_axis_at_0_K_Å": {"Ba": 0.039, "O": 0.074, "H": 0.141}, "rms_displacement_by_axis_at_298_K_Å": {"Ba": {"a": 0.092, "b": 0.113, "c": 0.113}, "O": {"a": 0.124, "b": 0.134, "c": 0.152}, "H": {"a": 0.183, "b": 0.176, "c": 0.189}}}, "ground_state": {"method": "r²SCAN+rVV10", "program": "dft", "energy_above_hull_meV_per_atom": 0, "magnetic_order": "none"}, "notes_on_the_results": {"notes": ["The zone's boundary is listed only where a wave doubles the cell. The softest mode there has 80% of its kinetic energy on Ba and 19% on O, and moves the atoms mostly along c."]}, "run_times": {"this_property": ["r²SCAN+rVV10 single point, 31 runs (16 atoms, 64 k-points): 9 to 15 s each on 4 vCPUs (AMD EPYC), summing to 6.2 min.", "r²SCAN+rVV10 single point, 145 runs: from 7 s (32 atoms, 32 k-points) to 21 s (64 atoms, 16 k-points) on 16 vCPUs, summing to 27 min.", "r²SCAN DFPT permittivity and Born charges with their ground state (16 atoms, 54 k-points, further k-points of its own for the field's response): 10 s on 16 vCPUs (AMD EPYC).", "phonopy, phonon spectrum and thermal properties from given force constants (16 atoms): 4 s on 4 vCPUs (AMD EPYC).", "phonopy, phonon density of states from given force constants (16 atoms): 2 s on 4 vCPUs (AMD EPYC).", "phonopy, phonon dispersion from given force constants (16 atoms): 2 s on 4 vCPUs (AMD EPYC).", "Together these used 7.5 vCPU-hours."]}}